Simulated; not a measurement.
{"material": "amorphous C₄₅N₂₆Si₂₁H₈ at 2.887 g/cm³", "family": "covalent amorphous films", "design": {"base": "C", "second": "H", "second_percent": 8, "third": "Si", "third_percent": 21, "fourth": "N", "fourth_percent": 26, "packing": 94}, "nominal_atomic_percent": {"C": 45.0, "H": 8.0, "N": 26.0, "Si": 21.0}, "method": "One cell of this glass, which learned potentials quenched from the melt and DFT then relaxed. One cell's values scatter about the glass's. Springs hindered gas molecules from forming while it was hot, and where there is Si they also hinder any O from bonding to C or H. The density is an input. So fast a quench leaves far more dangling bonds than a real film has, and the composition may really crystallise or unmix. VASP then calculated the cells in r²SCAN+rVV10 at one k-point, without spin. A cell counts as relaxed if no force is over 0.15 eV/Å. A learned potential proposes how the ions follow a strain or a field, and directions in which it slides are pinned. That can leave one cell's modulus a fifth too high. The moduli are Voigt's averages, an upper bound. Neighbours are counted within 0.4 Å of the sum of their covalent radii but not across four-membered rings, and their means are over the atoms other than hydrogen. The mean bond length averages each kind of bond's median, and leaves out bonds to hydrogen. The formation energy is from the elements' crystals and molecules, whose runs had their own cutoff and k-meshes, with no correction. The electrons' responses are plain r²SCAN's. The spectrum is of independent electrons on a finer mesh, with the empty bands raised by HSE06's shift. The index is at 633 nm, from ε∞ in a finite field, with that spectrum's dispersion. A defect's absorption can pull a cell's index below √ε∞.", "check_against_measurements": {"summary": "Against measurements on deposited films, at their measured densities, this method's mean error, and its root-mean-square error in a change, were: Young's modulus 15% high and 31% (9 cases, and 4 with no value); index 31% high and 76% (10 cases, and 7 with no value); dielectric constant κ 4% low and 23% (13 cases, and 1 with no value). Over amorphous materials of all sorts, they were 1% high and 2% for 50 bond lengths, and 1% high and 13% for 53 coordination numbers. The index did no better than predicting no change. No formation energy or thermal conductivity was compared.", "properties": {"Young's modulus": {"bar": "missed, with an error in a change of 31%, against a bar of 22% and 143% for predicting no change", "least_change_taken_as_resolved": "37%"}, "dielectric constant κ": {"bar": "missed, with an error in a change of 23%, against a bar of 15% and 40% for predicting no change", "least_change_taken_as_resolved": "27%"}, "mean bond length": {"bar": "missed, with an error in a change of 2.7% among films, against a bar of 2% and 22% for predicting no change", "least_change_taken_as_resolved": "4%"}, "mean coordination number": {"bar": "missed, with an error in a change of 13% (15% among films), against a bar of 10% and 69% for predicting no change", "least_change_taken_as_resolved": "17%"}}, "failed": {"refractive index": "an error in a change of 76%, against a bar of 3.5% and 18% for predicting no change"}}, "caution": "Some of these results are doubtful; see the notes after them.", "atoms_in_the_cell": {"C": 48, "H": 8, "N": 28, "Si": 23}, "density_g_per_cm3": 2.887, "youngs_modulus_gpa": 292.916, "mean_coordination": 3.374, "mean_bond_length_angstrom": 1.614, "formation_energy_ev_per_atom": -0.171, "pressure_gpa": 8.154, "bulk_modulus_gpa": 204.118, "shear_modulus_gpa": 116.16, "hse06_gap_between_levels_at_gamma_ev": 0.858, "failures": ["It gave no response to a field. Its ε∞ was very uneven or far too large, as a level in the gap can make it, and is left out."], "structure_from_the_learned_potential": {"cubic_cell_side_angstrom": 9.773, "positions_angstrom": {"C": [[4.272, 5.504, 2.838], [7.302, 3.238, 4.699], [3.007, 5.76, 2.173], [5.016, 9.228, 3.912], [9.466, 5.064, 8.699], [4.842, 1.882, 9.253], [4.757, 2.175, 7.862], [1.96, 4.361, 6.309], [5.781, 1.92, 6.992], [3.962, 1.899, 4.43], [7.003, 0.622, 8.696], [2.895, 3.324, 6.174], [6.01, 0.568, 1.368], [2.302, 4.544, 8.716], [3.463, 2.786, 7.461], [8.437, 4.283, 8.204], [6.988, 6.063, 5.528], [0.747, 4.481, 4.109], [5.112, 4.482, 0.672], [0.448, 5.758, 7.597], [7.181, 0.815, 4.483], [8.447, 0.868, 5.3], [0.872, 4.816, 5.432], [6.561, 4.276, 4.026], [9.648, 5.535, 6.193], [6.218, 5.55, 4.447], [5.861, 3.712, 2.942], [5.013, 6.131, 3.832], [2.748, 4.827, 1.217], [5.163, 1.439, 2.299], [3.12, 3.451, 8.679], [8.152, 1.756, 6.586], [7.857, 3.145, 6.011], [6.282, 9.543, 4.688], [8.07, 4.264, 6.811], [6.939, 2.065, 3.948], [1.732, 4.996, 7.546], [3.891, 3.877, 1.046], [6.065, 2.375, 2.929], [4.875, 4.391, 2.164], [0.333, 4.956, 0.25], [2.84, 2.353, 5.052], [8.202, 5.501, 6.052], [3.61, 2.723, 0.117], [4.259, 0.768, 3.412], [5.866, 1.016, 9.701], [1.727, 4.873, 0.219], [6.928, 1.323, 7.38]], "H": [[1.521, 3.906, 3.616], [4.82, 2.516, 4.613], [0.771, 3.248, 8.822], [5.734, 2.401, 6.039], [8.804, 5.433, 3.891], [4.674, 0.183, 6.602], [4.468, 1.997, 1.713], [7.063, 0.775, 1.625]], "N": [[5.418, 5.384, 9.296], [8.933, 2.713, 1.805], [8.173, 7.84, 0.232], [1.628, 1.508, 2.08], [4.407, 7.205, 6.185], [2.471, 7.271, 4.179], [2.514, 0.473, 9.23], [1.841, 9.704, 4.331], [0.974, 8.144, 9.427], [8.468, 0.802, 9.189], [5.616, 7.44, 1.112], [9.295, 9.621, 2.149], [7.375, 7.81, 2.823], [6.259, 7.57, 8.108], [1.148, 1.045, 6.855], [3.593, 7.671, 8.871], [7.757, 3.383, 9.096], [0.566, 2.313, 9.184], [2.679, 8.639, 1.755], [9.546, 1.531, 4.449], [9.497, 8.032, 4.782], [6.764, 8.672, 5.638], [1.734, 8.004, 6.739], [7.618, 5.269, 1.34], [9.489, 4.886, 3.371], [8.838, 8.487, 7.443], [0.305, 7.268, 2.2], [3.727, 9.673, 6.812]], "Si": [[6.735, 4.449, 0.122], [2.561, 8.651, 0.043], [9.553, 1.332, 7.823], [8.737, 2.293, 0.194], [4.147, 7.542, 4.517], [9.705, 1.413, 2.694], [6.077, 7.306, 6.453], [5.916, 8.675, 2.281], [1.327, 1.322, 5.157], [8.466, 8.867, 5.835], [2.714, 0.976, 7.6], [0.514, 7.619, 7.866], [7.537, 8.564, 8.608], [2.593, 0.235, 2.825], [9.639, 8.375, 0.902], [7.251, 6.918, 1.364], [9.09, 4.498, 1.747], [8.993, 8.22, 3.172], [5.127, 7.06, 9.311], [3.384, 8.06, 7.196], [2.006, 7.196, 2.532], [1.426, 8.237, 5.073], [2.021, 1.78, 0.428]]}}, "structure_relaxed_by_dft": {"cubic_cell_side_angstrom": 9.773, "positions_angstrom": {"C": [[4.237, 5.477, 2.857], [7.269, 3.251, 4.712], [2.958, 5.734, 2.201], [5.02, 9.232, 3.917], [9.438, 5.062, 8.715], [4.783, 1.864, 9.215], [4.499, 1.967, 7.738], [2.007, 4.515, 6.284], [5.701, 1.796, 6.953], [3.994, 1.916, 4.46], [6.989, 0.584, 8.7], [2.99, 3.49, 6.162], [5.969, 0.582, 1.355], [2.293, 4.616, 8.705], [3.658, 3.156, 7.387], [8.406, 4.281, 8.24], [7.05, 6.039, 5.437], [0.812, 4.558, 4.087], [5.083, 4.478, 0.673], [0.397, 5.741, 7.604], [7.172, 0.809, 4.504], [8.434, 0.898, 5.336], [0.944, 4.968, 5.391], [6.566, 4.276, 3.995], [9.655, 5.578, 6.17], [6.261, 5.575, 4.378], [5.834, 3.697, 2.948], [5.013, 6.136, 3.79], [2.722, 4.823, 1.215], [5.141, 1.442, 2.306], [3.238, 3.624, 8.613], [8.112, 1.79, 6.595], [7.769, 3.188, 6.05], [6.284, 9.53, 4.701], [7.963, 4.308, 6.886], [6.938, 2.056, 3.947], [1.725, 5.069, 7.54], [3.859, 3.863, 1.056], [6.068, 2.361, 2.923], [4.818, 4.345, 2.201], [0.308, 4.974, 0.256], [2.903, 2.439, 5.082], [8.243, 5.475, 6.043], [3.612, 2.761, 0.041], [4.266, 0.773, 3.435], [5.798, 1.023, 9.677], [1.704, 4.882, 0.215], [6.869, 1.307, 7.383]], "H": [[1.55, 3.913, 3.623], [4.882, 2.496, 4.638], [0.867, 3.219, 8.818], [5.723, 2.386, 6.06], [8.85, 5.513, 3.853], [4.725, 9.711, 6.608], [4.439, 2.017, 1.733], [7.031, 0.774, 1.603]], "N": [[5.412, 5.356, 9.332], [8.952, 2.72, 1.825], [8.167, 7.831, 0.227], [1.646, 1.496, 2.07], [4.41, 7.036, 6.167], [2.468, 7.311, 4.191], [2.555, 0.414, 9.247], [1.863, 9.752, 4.366], [0.964, 8.126, 9.437], [8.452, 0.838, 9.175], [5.617, 7.445, 1.094], [9.271, 9.654, 2.136], [7.358, 7.842, 2.812], [6.255, 7.507, 8.097], [1.272, 1.112, 6.914], [3.571, 7.596, 8.877], [7.757, 3.389, 9.154], [0.599, 2.303, 9.192], [2.691, 8.618, 1.773], [9.558, 1.54, 4.488], [9.489, 8.093, 4.781], [6.738, 8.634, 5.657], [1.704, 7.977, 6.745], [7.609, 5.276, 1.376], [9.513, 4.92, 3.361], [8.826, 8.481, 7.46], [0.29, 7.31, 2.218], [3.748, 9.456, 6.72]], "Si": [[6.725, 4.424, 0.186], [2.558, 8.602, 0.057], [9.583, 1.357, 7.815], [8.764, 2.297, 0.21], [4.149, 7.537, 4.516], [9.715, 1.427, 2.718], [6.085, 7.205, 6.439], [5.887, 8.685, 2.266], [1.363, 1.387, 5.195], [8.445, 8.876, 5.86], [2.914, 0.83, 7.607], [0.487, 7.595, 7.875], [7.506, 8.535, 8.607], [2.605, 0.232, 2.844], [9.623, 8.392, 0.899], [7.251, 6.922, 1.372], [9.09, 4.503, 1.76], [8.969, 8.262, 3.178], [5.122, 7.029, 9.307], [3.362, 7.882, 7.175], [1.981, 7.19, 2.554], [1.42, 8.273, 5.084], [2.049, 1.749, 0.407]]}}, "notes_on_the_results": {"known_limit": "A later test found that the cells of amorphous C₄₅N₂₆Si₂₁H₈ at 2.887 g/cm³ (a packing of 94) have partly unmixed. On average, C is 71% of the atoms in a cell's richer half and 15% in the other, where a random mix would give about 53% and 37%. The means over the cells may therefore depend on their size, and needn't be a uniform film's. "}, "run_times": ["melt and quenches on learned NEPs in LAMMPS, and an anneal on PET-MAD-S 1.6, 6 runs (105 to 107 atoms): 4,920 to 5,346 s each on 4 vCPUs (AMD EPYC).", "r²SCAN+rVV10 relaxation in VASP, 5 runs (105 to 107 atoms): 411 to 790 s each on 16 vCPUs (AMD EPYC).", "r²SCAN response to a field in VASP, with no result, 2 runs: 41 to 53 s each on 16 vCPUs (AMD EPYC).", "r²SCAN+rVV10 elastic constants in VASP, 5 runs (105 to 107 atoms): 424 to 834 s each on 16 vCPUs (AMD EPYC, Intel Xeon).", "HSE06 levels in VASP, 3 runs (106 to 107 atoms): 57 to 464 s each on 16 vCPUs (AMD EPYC, Intel Xeon).", "r²SCAN optical spectrum in VASP, 3 runs (106 to 107 atoms): 314 to 411 s each on 16 vCPUs (AMD EPYC).", "r²SCAN response to a field in VASP (107 atoms): 775 s on 16 vCPUs (Intel Xeon).", "r²SCAN+rVV10 force constants in VASP (107 atoms): 541 s on 16 vCPUs (AMD EPYC)."]}